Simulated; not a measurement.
{"subject": "A step of wet etching: the Ge–Si bond of Ge(OH)₃–SiH₃, attacked in water by H₂O₂ with HCl, as an oxidant, with 3 further water molecules", "context": "The cluster is a free molecule that stands for one site of SiGe, with no lattice to hold it. The etchant is met in the SC-2 clean. Clusters and etchants are crossed systematically, so this needn't be a workable etch, and one step's rate isn't a film's etch rate.", "cluster_smiles": "[OH][Ge:1]([OH])([OH])[SiH3:2]", "etchant_smiles": "[OH:3][OH:4].Cl", "numbered_atoms": "1 is the centre, 2 leaves it, and 3 or an atom like it attacks, and parts from 4. Protons on N, O, S and halogens are free to move, so the names are of the starting forms.", "total_charge": 0, "method": {"search": "A learned potential (OrbMol-v2), with a correction for the solvent that we fitted to DFT, searched at random for the complexes, intermediates and saddles, with protons passing directly or by way of the other molecules. It kept only paths on which the named etchant breaks the named bond, though a water may bind the centre too, and which leave the cluster's other bonds whole. So an attack by another of the molecules, on another bond or on a capping group may be faster. Most of that search ran on a quicker network that we taught to copy the potential, which then refined the lowest. A further search sought only a 1,2-shift, in which the oxidant's O binds one end of the bond, and the other end moves on to it as the oxidant splits. All structures are closed shells, so no path by way of radicals, or of the solid's own electrons and holes, was searched.", "structures_and_vibrations": "B3LYP-D4 in PySCF, in a C-PCM continuum of water with SMD's radii (but at least 2 Å for metals), then converged the lowest candidates, followed each saddle downhill to both its ends by relaxations in short steps, and gave the vibrations, by differences of its forces. Its basis is def2-SVP on H to F, and def2-TZVP on heavier atoms without the main groups' f functions, with diffuse functions on N, chalcogens and halogens. Every structure, vibration and energy here is from DFT or beyond. ", "energies": "Final energies are single points by PySCF, in the def2-TZVPD basis with density fitting, in SMD's continuum of water at 25 °C, with SMD18's radii for Br and I and at least 2 Å for each metal. Elements past Kr have def2's scalar-relativistic core potentials, and there is no other relativity, no spin–orbit coupling and no counterpoise correction. The second continuum is C-PCM, with 1.2 times the van der Waals radii (1.32 Å for H, and at least 2.4 Å for metals) and no surface tensions. The values in a vacuum are on the same structures. There most ions with two or more negative charges don't bind their last electrons, which only the basis holds in. CCSD(T) is a composite estimate of its basis limit in a vacuum, with ωB97M-V's solvation energy added: Hartree–Fock in quadruple zeta, MP2's correlation extrapolated from triple and quadruple zeta (both by PySCF), and Psi4's DLPNO-CCSD(T) less its local MP2 in triple zeta, with its normal cut-offs, but for a tight one on pairs and looser ones on triples. The bases are jun-cc-pV(n+d)Z for H, B to F and Al to Cl, cc-pwCVnZ for the d block, and aug-cc-pwCVnZ less its highest diffuse shell for the heavier p block, with core potentials from Cu on. The d block's outer cores and the heavier p block's d shells are correlated, and other cores are frozen. On 14 small reactions of ours, the local approximation was 0.014 eV (0.6% of their mean size) from canonical CCSD(T) on average, and at most 0.04 eV (3%), and bound every complex a little too weakly.", "charges_and_bond_orders": "Charges, Wiberg's bond orders (both in intrinsic atomic orbitals) and frontier levels are ωB97M-V's in SMD. Atoms are numbered by their lines in that point's own structure, and angles are in degrees.", "free_energies": "A free energy adds to each method's energy the zero-point and thermal terms of a rigid rotor and harmonic oscillator, with Grimme's free-rotor entropy for soft modes, at 1 mol/L. Each state is the lowest arrangement that was found for it, with no symmetry number or entropy of conformers, so values are for one bond. Changes of conformer and of hydrogen bonds, the moves of protons away from an intermediate's centre or within the reactants' and products' complexes, and a metal's uptake of water are all taken to be fast.", "barriers_and_rates": "The barrier is the largest rise in free energy along the path, from the separate reactants, their complex, or any intermediate that is reached before that rise's top. B3LYP-D4, with estimated thermal terms, judges which minima off the path are so reached. But where such a minimum seemed deep enough to raise the barrier, and its way in lay within about 30 kJ/mol of that top, ωB97M-V at 25 °C settles it for all methods. Every method's barrier is along the path that is lowest by ωB97M-V, which needn't be its own lowest. Rates are Eyring's, with no tunnelling or recrossing. The continuum is that of pure water at 25 °C at every temperature, which is a rough stand-in for a hot or concentrated bath, and its own entropy is counted in the energy. Bringing molecules together costs a gas's entropy here, so a barrier from the separate reactants probably grows too fast with temperature, by roughly 15 kJ/mol in 100 K, and these rates give no reliable activation energy."}, "known_errors": "These calculations missed their check against measurements, in every method. On 31 measured rates of molecules in water, ωB97M-V's barriers are 13 kJ/mol (17%) off on average, which is over a hundredfold in rate. It orders 49 of 53 clearly different pairs of molecules' rates rightly, but its differences are about as far off as the measured ones are large. Against 19 etch rates of Si, Ge and their compounds, each taken as one site's barrier, it's 27 kJ/mol (30%) off, and orders only 16 of 21 clear pairs rightly, so it doesn't predict selectivities. Its 22 activation energies are 30 kJ/mol (51%) too low on average. No molecule tested an oxidation, fluoride's attack on Si, or any bond of Si or Ge but Si–O, and nothing tested HfO₂, ZrO₂, a low-k film or any III–V compound but AlN. For bonds of Ge, ωB97M-V rightly makes SiGe slower than Si in TMAH, but with a barrier 40 kJ/mol (46%) too high. That of Ge in H₂O₂ is 57 (83%) too high, which wrongly makes it slower than Si there, though it really etches far faster. In our oxidations by peroxides, ωB97M-V is on average 14 kJ/mol (about 12% of the barrier) above CCSD(T) at 100 highest saddles whose O–O is over 1.7 Å, by up to 49, but on average level with it at 292 shorter ones. So a barrier with a long O–O is probably too high, and its choice between two mechanisms with unlike O–O lengths is unreliable. The products' complex is the lowest oxidised form that was found, which may lie further steps beyond the last saddle. In our own tests, three new searches in place of the one, with an earlier and less thorough way of following them up, moved 102 barriers by 4 kJ/mol (6%) on average, 13 of them by over 10, and by at most 26. Converging and vibrating the structures again in a triple-zeta basis on every atom moved 21 smaller cases' barriers by 1.2 kJ/mol (1.4%) on average, and by at most 4. The forces leave out the grid's response. Adding it, on a finer grid, moved 34 structures' free energies by 0.3 kJ/mol on average (0.4% of a typical barrier), and by at most 3.", "separate_reactants": {"about": "The zero of every level is the cluster alone at 1 mol/L, and the etchant together with its waters at 1 mol/L, each in the continuum. That leaves out the coming together of Cl⁻, H₃O⁺ and H₂O₂ from a dilute bath, whose free energy is +42 kJ/mol by ωB97M-V at 1 mol/L, from three waters round each.", "cluster": {"centre": "Ge2", "centre's_charge": 1.35, "centre's_neighbours": [{"atoms": "Ge2–Si5", "group": "SiH₃, which leaves", "length_ang": 2.4, "bond_order": 0.9, "charge": 0.41}, {"atoms": "Ge2–O1", "group": "OH", "length_ang": 1.802, "bond_order": 0.75, "charge": -0.89, "hydrogen_bonds_accepted": 0, "angle_from_the_leaving_atom": 115}, {"atoms": "Ge2–O3", "group": "OH", "length_ang": 1.795, "bond_order": 0.76, "charge": -0.88, "hydrogen_bonds_accepted": 0, "angle_from_the_leaving_atom": 117}, {"atoms": "Ge2–O4", "group": "OH", "length_ang": 1.808, "bond_order": 0.73, "charge": -0.89, "hydrogen_bonds_accepted": 0, "angle_from_the_leaving_atom": 114}], "highest_filled_eV": -10.209, "lowest_empty_eV": 0.716}, "etchant_with_its_waters": {"molecules": "H₂O₂ + Cl⁻ + H₃O⁺ + 2 H₂O", "highest_filled_eV": -9.955}}, "mechanism": "oxidation in several steps", "lowest_path_found": [{"point": "the reactants' complex", "molecules": "GeSiH₆O₃ + H₂O₂ + Cl⁻ + H₃O⁺ + 2 H₂O", "free_energy_at_25_C_kJ_per_mol": {"ωB97M-V": 9.3, "PBE0-D3(BJ)": 5.2, "r²SCAN-D4": 3.8, "LC-ωPBE-D3(BJ)": 11.0, "ωB97M-V in C-PCM": 5.0}, "energy_without_thermal_terms_by_ωB97M-V_kJ_per_mol": -54.7, "centre": "Ge2", "centre's_charge": 1.32, "centre's_neighbours": [{"atoms": "Ge2–Si5", "group": "SiH₃, which leaves", "length_ang": 2.401, "bond_order": 0.91, "charge": 0.43}, {"atoms": "Ge2–O1", "group": "OH", "length_ang": 1.803, "bond_order": 0.74, "charge": -0.84, "hydrogen_bonds_accepted": 1, "angle_from_the_leaving_atom": 115}, {"atoms": "Ge2–O3", "group": "OH", "length_ang": 1.791, "bond_order": 0.78, "charge": -0.87, "hydrogen_bonds_accepted": 0, "angle_from_the_leaving_atom": 119}, {"atoms": "Ge2–O4", "group": "OH", "length_ang": 1.825, "bond_order": 0.69, "charge": -0.83, "hydrogen_bonds_accepted": 1, "angle_from_the_leaving_atom": 113}]}, {"point": "held point 1", "what": "No lower saddle was found for this part, in which Si5–O10 forms, Ge2–Si5 breaks and H23 moves from O10 to O9. In its place this is the structure relaxed with Si5–O10 held apart, from which DFT falls to the bonded side when it's let go.", "force_left_on_that_bond_eV_per_ang": 0.04, "free_energy_at_25_C_kJ_per_mol": {"ωB97M-V": 25.2, "PBE0-D3(BJ)": 29.7, "r²SCAN-D4": 31.6, "LC-ωPBE-D3(BJ)": 28.5, "ωB97M-V in C-PCM": 27.2}, "energy_without_thermal_terms_by_ωB97M-V_kJ_per_mol": -24.6, "centre": "Ge2", "centre's_charge": 1.3, "centre's_neighbours": [{"atoms": "Ge2–Si5", "group": "SiH₃, which leaves", "length_ang": 2.407, "bond_order": 0.89, "charge": 0.47}, {"atoms": "Ge2–O1", "group": "OH₂", "length_ang": 1.921, "bond_order": 0.54, "charge": -0.69, "hydrogen_bonds_accepted": 0, "angle_from_the_leaving_atom": 109}, {"atoms": "Ge2–O3", "group": "OH", "length_ang": 1.795, "bond_order": 0.78, "charge": -0.83, "hydrogen_bonds_accepted": 1, "angle_from_the_leaving_atom": 120}, {"atoms": "Ge2–O4", "group": "OH", "length_ang": 1.779, "bond_order": 0.82, "charge": -0.85, "hydrogen_bonds_accepted": 0, "angle_from_the_leaving_atom": 124}], "other_changing_bonds": [{"atoms": "Si5–O10", "length_ang": 3.369, "bond_order": 0}]}, {"point": "intermediate 1", "what": "an intermediate with the bond broken and nothing in its place", "molecules": "GeH₄O₃ + SiH₄O + H₂O₂ + Cl⁻ + H₃O⁺ + H₂O", "free_energy_at_25_C_kJ_per_mol": {"ωB97M-V": -31.7, "PBE0-D3(BJ)": -15.7, "r²SCAN-D4": -23.3, "LC-ωPBE-D3(BJ)": 1.9, "ωB97M-V in C-PCM": -34.6}, "energy_without_thermal_terms_by_ωB97M-V_kJ_per_mol": -98.3, "centre": "Ge2", "centre's_charge": 0.89, "centre's_neighbours": [{"atoms": "Ge2–Si5", "group": "SiH₃(O), which leaves", "length_ang": 4.595, "bond_order": 0, "charge": 1.02}, {"atoms": "Ge2–O1", "group": "OH", "length_ang": 1.962, "bond_order": 0.59, "charge": -0.76, "hydrogen_bonds_accepted": 2, "angle_from_the_leaving_atom": 91}, {"atoms": "Ge2–O3", "group": "OH", "length_ang": 1.859, "bond_order": 0.78, "charge": -0.88, "hydrogen_bonds_accepted": 0, "angle_from_the_leaving_atom": 35}, {"atoms": "Ge2–O4", "group": "OH₂", "length_ang": 2.091, "bond_order": 0.44, "charge": -0.68, "hydrogen_bonds_accepted": 0, "angle_from_the_leaving_atom": 55}]}, {"point": "saddle 1", "what": "Between the two ends of its descents, Si5–O7 forms, H20 moves from O7 to O3 and H25 moves from O9 to O11.", "unstable_mode_per_cm": "495i", "that_mode_mostly_changes": ["O11–H25", "O9–H25"], "free_energy_at_25_C_kJ_per_mol": {"ωB97M-V": 4.8, "PBE0-D3(BJ)": 24.8, "r²SCAN-D4": 18.7, "LC-ωPBE-D3(BJ)": 35.4, "ωB97M-V in C-PCM": -3.4}, "energy_without_thermal_terms_by_ωB97M-V_kJ_per_mol": -42.5, "centre": "Ge2", "centre's_charge": 0.87, "centre's_neighbours": [{"atoms": "Ge2–Si5", "group": "SiH₃(O)(O), which leaves", "length_ang": 4.572, "bond_order": 0, "charge": 1.0}, {"atoms": "Ge2–O1", "group": "OH₂", "length_ang": 2.16, "bond_order": 0.38, "charge": -0.68, "hydrogen_bonds_accepted": 0, "angle_from_the_leaving_atom": 49}, {"atoms": "Ge2–O3", "group": "OH", "length_ang": 1.911, "bond_order": 0.67, "charge": -0.82, "hydrogen_bonds_accepted": 1, "angle_from_the_leaving_atom": 53}, {"atoms": "Ge2–O4", "group": "OH", "length_ang": 1.85, "bond_order": 0.79, "charge": -0.9, "hydrogen_bonds_accepted": 0, "angle_from_the_leaving_atom": 66}], "other_changing_bonds": [{"atoms": "O3–H20", "length_ang": 1.473, "bond_order": 0.22}, {"atoms": "Si5–O7", "length_ang": 2.131, "bond_order": 0.27}, {"atoms": "O7–H20", "length_ang": 1.048, "bond_order": 0.61}, {"atoms": "O9–H25", "length_ang": 1.164, "bond_order": 0.46}, {"atoms": "O11–H25", "length_ang": 1.255, "bond_order": 0.37}]}, {"point": "intermediate 2", "what": "an intermediate with the bond broken and nothing in its place", "molecules": "GeH₅O₃⁺ + SiH₆O₃ + Cl⁻ + 2 H₂O", "free_energy_at_25_C_kJ_per_mol": {"ωB97M-V": -21.7, "PBE0-D3(BJ)": 8.3, "r²SCAN-D4": 3.4, "LC-ωPBE-D3(BJ)": 18.9, "ωB97M-V in C-PCM": -32.1}, "energy_without_thermal_terms_by_ωB97M-V_kJ_per_mol": -83.6, "centre": "Ge2", "centre's_charge": 0.93, "centre's_neighbours": [{"atoms": "Ge2–Si5", "group": "SiH₃(O)(O), which leaves", "length_ang": 4.582, "bond_order": 0, "charge": 0.97}, {"atoms": "Ge2–O1", "group": "OH₂", "length_ang": 2.075, "bond_order": 0.46, "charge": -0.68, "hydrogen_bonds_accepted": 0, "angle_from_the_leaving_atom": 56}, {"atoms": "Ge2–O3", "group": "OH₂", "length_ang": 2.018, "bond_order": 0.5, "charge": -0.68, "hydrogen_bonds_accepted": 0, "angle_from_the_leaving_atom": 42}, {"atoms": "Ge2–O4", "group": "OH", "length_ang": 1.845, "bond_order": 0.81, "charge": -0.9, "hydrogen_bonds_accepted": 0, "angle_from_the_leaving_atom": 64}]}, {"point": "held point 2", "what": "No lower saddle was found for this part, in which Si5–O11 breaks. In its place this is the structure relaxed with Si5–O11 held apart, from which DFT falls to the bonded side when it's let go.", "force_left_on_that_bond_eV_per_ang": 0.05, "free_energy_at_25_C_kJ_per_mol": {"ωB97M-V": -6.6, "PBE0-D3(BJ)": 22.0, "r²SCAN-D4": 20.1, "LC-ωPBE-D3(BJ)": 31.0, "ωB97M-V in C-PCM": -14.7}, "energy_without_thermal_terms_by_ωB97M-V_kJ_per_mol": -57.3, "centre": "Ge2", "centre's_charge": 0.94, "centre's_neighbours": [{"atoms": "Ge2–Si5", "group": "SiH₃(O), which leaves", "length_ang": 4.592, "bond_order": 0, "charge": 0.99}, {"atoms": "Ge2–O1", "group": "OH₂", "length_ang": 2.018, "bond_order": 0.5, "charge": -0.68, "hydrogen_bonds_accepted": 0, "angle_from_the_leaving_atom": 38}, {"atoms": "Ge2–O3", "group": "OH₂", "length_ang": 2.118, "bond_order": 0.42, "charge": -0.67, "hydrogen_bonds_accepted": 0, "angle_from_the_leaving_atom": 58}, {"atoms": "Ge2–O4", "group": "OH", "length_ang": 1.831, "bond_order": 0.83, "charge": -0.88, "hydrogen_bonds_accepted": 0, "angle_from_the_leaving_atom": 69}], "other_changing_bonds": [{"atoms": "Si5–O11", "length_ang": 3.368, "bond_order": 0.03}]}, {"point": "intermediate 3", "what": "an intermediate with the bond broken and nothing in its place", "molecules": "GeH₅O₃⁺ + SiH₄O₂ + Cl⁻ + 3 H₂O", "free_energy_at_25_C_kJ_per_mol": {"ωB97M-V": -39.3, "PBE0-D3(BJ)": -18.0, "r²SCAN-D4": -21.7, "LC-ωPBE-D3(BJ)": -2.6, "ωB97M-V in C-PCM": -49.1}, "energy_without_thermal_terms_by_ωB97M-V_kJ_per_mol": -99.6, "centre": "Ge2", "centre's_charge": 0.92, "centre's_neighbours": [{"atoms": "Ge2–Si5", "group": "SiH₃(O), which leaves", "length_ang": 5.571, "bond_order": 0, "charge": 1.02}, {"atoms": "Ge2–O1", "group": "OH", "length_ang": 1.848, "bond_order": 0.8, "charge": -0.9, "hydrogen_bonds_accepted": 0, "angle_from_the_leaving_atom": 128}, {"atoms": "Ge2–O3", "group": "OH₂", "length_ang": 2.075, "bond_order": 0.46, "charge": -0.68, "hydrogen_bonds_accepted": 0, "angle_from_the_leaving_atom": 37}, {"atoms": "Ge2–O4", "group": "OH₂", "length_ang": 2.012, "bond_order": 0.52, "charge": -0.69, "hydrogen_bonds_accepted": 0, "angle_from_the_leaving_atom": 85}]}, {"point": "saddle 2", "what": "Between the two ends of its descents, Ge2–O6 forms, O6–O7 breaks, H19 moves from O9 to O7 and H22 moves from O4 to O9.", "unstable_mode_per_cm": "453i", "that_mode_mostly_changes": ["O6–O7", "Ge2–O6"], "free_energy_at_25_C_kJ_per_mol": {"ωB97M-V": 36.7, "PBE0-D3(BJ)": 36.4, "r²SCAN-D4": -1.4, "LC-ωPBE-D3(BJ)": 87.8, "ωB97M-V in C-PCM": 25.5}, "energy_without_thermal_terms_by_ωB97M-V_kJ_per_mol": -21.8, "centre": "Ge2", "centre's_charge": 1.02, "centre's_neighbours": [{"atoms": "Ge2–Si5", "group": "SiH₃(O), which leaves", "length_ang": 4.719, "bond_order": 0, "charge": 1.02}, {"atoms": "Ge2–O1", "group": "OH", "length_ang": 1.834, "bond_order": 0.78, "charge": -0.89, "hydrogen_bonds_accepted": 0, "angle_from_the_leaving_atom": 171}, {"atoms": "Ge2–O3", "group": "OH₂", "length_ang": 1.984, "bond_order": 0.52, "charge": -0.7, "hydrogen_bonds_accepted": 0, "angle_from_the_leaving_atom": 77}, {"atoms": "Ge2–O4", "group": "OH₂", "length_ang": 2.011, "bond_order": 0.49, "charge": -0.68, "hydrogen_bonds_accepted": 0, "angle_from_the_leaving_atom": 93}, {"atoms": "Ge2–O6", "group": "OH(O)", "length_ang": 2.261, "bond_order": 0.36, "charge": -0.41, "hydrogen_bonds_accepted": 0, "angle_from_the_leaving_atom": 17}], "other_changing_bonds": [{"atoms": "O6–O7", "length_ang": 1.688, "bond_order": 0.73}]}, {"point": "the products' complex", "molecules": "GeSiH₆O₄ + H₃O⁺ + Cl⁻ + 3 H₂O", "free_energy_at_25_C_kJ_per_mol": {"ωB97M-V": -438.6, "PBE0-D3(BJ)": -425.9, "r²SCAN-D4": -435.0, "LC-ωPBE-D3(BJ)": -436.3, "ωB97M-V in C-PCM": -442.9}, "energy_without_thermal_terms_by_ωB97M-V_kJ_per_mol": -502.9, "centre": "Ge2", "centre's_charge": 1.79, "centre's_neighbours": [{"atoms": "Ge2–Si5", "group": "SiH₃(O), which leaves", "length_ang": 3.165, "bond_order": 0, "charge": 1.02}, {"atoms": "Ge2–O1", "group": "OH", "length_ang": 1.761, "bond_order": 0.81, "charge": -0.88, "hydrogen_bonds_accepted": 0}, {"atoms": "Ge2–O3", "group": "OH", "length_ang": 1.769, "bond_order": 0.79, "charge": -0.86, "hydrogen_bonds_accepted": 0}, {"atoms": "Ge2–O4", "group": "OH", "length_ang": 1.762, "bond_order": 0.8, "charge": -0.88, "hydrogen_bonds_accepted": 0}, {"atoms": "Ge2–O7", "group": "O(Si)", "length_ang": 1.792, "bond_order": 0.68, "charge": -0.97, "hydrogen_bonds_accepted": 1}]}], "barrier": {"at_25_C_kJ_per_mol": {"ωB97M-V": 93.4, "PBE0-D3(BJ)": 74.5, "r²SCAN-D4": 60.7, "LC-ωPBE-D3(BJ)": 109.8, "ωB97M-V in C-PCM": 91.5}, "range_over_the_methods_kJ_per_mol": 49.1, "that_range_as_percent_of_ωB97M-V's_barrier": 53, "by_ωB97M-V_it_runs": "from intermediate 4, a side well that is reached more easily than that top, to saddle 2", "its_parts_by_ωB97M-V_kJ_per_mol": {"energy_in_a_vacuum": 113.5, "the_continuum": -15.4, "zero_point_energy": -7.5, "thermal_enthalpy": -1.0, "minus_T_times_entropy": 3.7}, "the_same_rise_by_the_structures'_B3LYP-D4_kJ_per_mol": 74.6}, "rates": [{"celsius": 25, "barrier_by_ωB97M-V_kJ_per_mol": 93.4, "log10_of_the_rate_per_second_with_1_mol_per_L_of_etchant_with_its_parts_together": {"ωB97M-V": -3.6, "PBE0-D3(BJ)": -0.3, "r²SCAN-D4": 2.2, "LC-ωPBE-D3(BJ)": -6.4, "ωB97M-V in C-PCM": -3.2}}, {"celsius": 80, "barrier_by_ωB97M-V_kJ_per_mol": 93.5, "log10_of_the_rate_per_second_with_1_mol_per_L_of_etchant_with_its_parts_together": {"ωB97M-V": -1.0, "PBE0-D3(BJ)": 1.8, "r²SCAN-D4": 4.1, "LC-ωPBE-D3(BJ)": -3.4, "ωB97M-V in C-PCM": -0.7}}], "other_minima": [{"point": "intermediate 4", "what": "an intermediate with the bond broken and nothing in its place", "molecules": "GeH₅O₃⁺ + SiH₄O + H₂O₂ + Cl⁻ + 2 H₂O", "free_energy_at_25_C_kJ_per_mol": {"ωB97M-V": -56.7, "PBE0-D3(BJ)": -38.1, "r²SCAN-D4": -40.7, "LC-ωPBE-D3(BJ)": -22.0, "ωB97M-V in C-PCM": -65.9}, "energy_without_thermal_terms_by_ωB97M-V_kJ_per_mol": -119.9, "centre": "Ge2", "centre's_charge": 0.93, "centre's_neighbours": [{"atoms": "Ge2–Si5", "group": "SiH₃(O), which leaves", "length_ang": 4.556, "bond_order": 0, "charge": 1.03}, {"atoms": "Ge2–O1", "group": "OH", "length_ang": 1.866, "bond_order": 0.76, "charge": -0.84, "hydrogen_bonds_accepted": 1, "angle_from_the_leaving_atom": 142}, {"atoms": "Ge2–O3", "group": "OH₂", "length_ang": 2.031, "bond_order": 0.5, "charge": -0.68, "hydrogen_bonds_accepted": 0, "angle_from_the_leaving_atom": 81}, {"atoms": "Ge2–O4", "group": "OH₂", "length_ang": 2.029, "bond_order": 0.5, "charge": -0.68, "hydrogen_bonds_accepted": 0, "angle_from_the_leaving_atom": 55}]}], "net_reaction": {"about": "That bond's reaction with the neutral reagent, between separate molecules in the continuum with no explicit water, each at 1 mol/L but for water, which is pure. The path's own products may differ from these, as by taking up water. Against eight measured equilibria, ωB97M-V's net reactions are 28 kJ/mol (109%) too favourable for the four in which HF replaces a borate's OH, and 6 (47%) off on average for the rest.", "smiles": "OO + [OH][Ge]([OH])([OH])[SiH3] >> O + [OH][Ge]([OH])([OH])[O][SiH3]", "free_energy_at_25_C_kJ_per_mol": {"ωB97M-V": -444.8, "PBE0-D3(BJ)": -425.0, "r²SCAN-D4": -436.9, "LC-ωPBE-D3(BJ)": -441.3, "CCSD(T)": -454.4, "ωB97M-V in C-PCM": -447.8}, "energy_without_thermal_terms_by_ωB97M-V_kJ_per_mol": -458.2}, "other_saddles_or_held_points": {"about": "These are the structures' own B3LYP-D4 energies, with no thermal terms, above the reactants' complex. None is on the paths above.", "list": [{"between": ["intermediate 4", "intermediate 1"], "is_a_saddle": true, "energy_kJ_per_mol": -57.9, "changing_bonds_ang": ["O–H 1.27", "O–H 1.16"]}, {"between": ["the products' complex", "an intermediate with the bond broken and nothing in its place"], "is_a_saddle": true, "energy_kJ_per_mol": 43.3, "changing_bonds_ang": ["Ge–O 2.59", "O–H 1.02", "O–O 1.58", "O–H 1.12", "O–H 1.57", "O–H 1.31"]}]}, "starts_in_the_search": 14312, "series": ["Ge–SiH₃, with OH or SiH₃ on the centre, in which what changes is the number of SiH₃ groups on the centre", "Ge–SiH₃, with H or OH on the centre, in which what changes is the number of OH groups on the centre", "Ge–SiH₃, with OH or F on the centre, in which what changes is the number of F groups on the centre", "M(OH)₃–M′H₃, in which what changes is the elements M and M′", "Ge(OH)₃–SiH₃ with each etchant"], "structures_ang": {"the separate cluster": ["O -1.385 -1.308 1.090", "Ge -0.523 0.125 0.419", "O -1.978 1.059 -0.066", "O 0.119 1.086 1.810", "Si 1.091 -0.348 -1.293", "H -0.780 -2.038 1.298", "H -1.753 1.912 -0.469", "H 1.022 0.824 2.055", "H 0.416 -1.147 -2.342", "H 2.199 -1.111 -0.672", "H 1.572 0.945 -1.831"], "the reactants' complex": ["O -0.760 -0.505 -1.413", "Ge -0.645 1.274 -1.145", "O -0.091 1.744 -2.782", "O 0.822 1.576 -0.101", "Si -2.636 2.279 -0.254", "O -1.461 -1.533 1.080", "O -0.554 -2.615 1.347", "Cl -0.450 0.932 2.652", "O 2.600 -0.295 -0.072", "O 1.797 -1.261 2.156", "O 1.579 -1.790 -1.877", "H -1.061 -0.957 -0.589", "H -0.067 2.707 -2.904", "H 0.545 1.522 0.848", "H -2.239 3.447 0.561", "H -3.467 2.696 -1.409", "H -3.332 1.254 0.552", "H -1.121 -0.785 1.649", "H -1.013 -3.116 2.047", "H 1.254 -0.509 2.486", "H 1.963 0.503 -0.141", "H 2.286 -0.935 -0.816", "H 1.113 -1.918 1.902", "H 2.340 -0.733 0.829", "H 1.911 -1.627 -2.774", "H 0.687 -1.354 -1.835"], "held point 1": ["O -0.839 -0.873 -1.884", "Ge 0.629 0.296 -1.473", "O 1.886 -0.912 -1.049", "O 1.176 0.725 -3.111", "Si -0.086 1.909 0.164", "O 0.326 -2.900 -3.172", "O 1.506 -3.234 -2.422", "Cl 0.811 -1.221 1.860", "O -0.012 1.017 3.961", "O -0.972 3.458 3.021", "O -1.802 -1.793 0.265", "H -0.513 -1.660 -2.417", "H 1.775 -1.145 -0.095", "H 0.744 1.522 -3.460", "H 1.093 2.133 1.019", "H -1.238 1.292 0.842", "H -0.464 3.117 -0.602", "H 0.681 -2.588 -4.027", "H 1.693 -2.396 -1.913", "H -1.303 -1.253 -1.027", "H 0.774 1.155 4.512", "H 0.266 0.347 3.297", "H -0.643 2.585 3.338", "H -1.919 3.322 2.871", "H -1.042 -1.649 0.885", "H -2.528 -1.255 0.618"], "intermediate 1": ["O 2.088 -0.194 -1.411", "Ge 2.107 1.732 -1.034", "O 2.244 1.440 0.797", "O 0.026 1.561 -0.933", "Si -0.276 1.090 2.843", "O -0.779 -0.141 -2.875", "O 0.426 -0.593 -3.520", "Cl -1.608 -2.677 -1.364", "O 0.762 -1.550 0.169", "O -0.622 0.322 1.398", "O -2.915 -0.735 0.758", "H 2.981 -0.540 -1.575", "H 1.377 -0.993 -0.528", "H -0.247 1.144 -0.072", "H -1.445 0.919 3.740", "H -0.041 2.530 2.603", "H 0.919 0.466 3.451", "H -1.117 -0.966 -2.424", "H 1.109 -0.481 -2.801", "H -0.339 0.974 -1.653", "H 2.529 2.249 1.249", "H 0.026 -1.993 -0.353", "H -1.549 -0.054 1.237", "H 0.299 -0.857 0.735", "H -3.343 -1.249 1.462", "H -2.612 -1.404 0.099"], "saddle 1": ["O -0.317 1.502 -0.429", "Ge -0.127 1.731 -2.569", "O 1.489 0.710 -2.557", "O -1.199 0.254 -2.872", "Si 0.842 -1.816 0.148", "O 3.398 -1.563 -1.397", "O 1.982 -1.585 -1.637", "Cl -0.647 3.995 1.264", "O -1.999 -0.157 1.337", "O -1.635 1.686 3.063", "O -0.343 -1.908 1.478", "H 3.727 -2.176 -2.079", "H 2.274 1.278 -2.512", "H -0.824 -0.578 -2.539", "H 1.402 -3.178 0.208", "H 1.705 -0.743 0.675", "H -0.204 -1.525 -0.848", "H -2.440 1.962 3.531", "H -2.910 -0.494 1.349", "H 1.785 -0.636 -2.037", "H -1.902 0.564 2.068", "H -1.348 2.482 2.541", "H -0.411 2.355 0.089", "H -0.023 -2.065 2.382", "H -1.230 -1.021 1.469", "H -1.046 0.925 -0.125"], "intermediate 2": ["O 0.622 0.744 -2.378", "Ge -1.270 1.520 -2.026", "O -0.945 1.144 -0.070", "O -2.036 -0.154 -2.159", "Si 0.628 -1.784 0.519", "O 2.831 -0.988 -0.643", "O 1.467 -1.380 -0.953", "Cl 0.884 2.999 1.428", "O -2.607 -0.181 1.545", "O 2.550 1.746 -0.849", "O -0.869 -2.240 2.337", "H 2.784 0.005 -0.676", "H -0.388 1.783 0.471", "H -2.668 -0.180 -2.895", "H 1.312 -2.996 1.013", "H 0.858 -0.594 1.350", "H -0.669 -1.999 -0.144", "H 3.305 2.304 -1.091", "H -3.359 -0.559 1.059", "H -1.618 0.690 0.516", "H -3.008 0.377 2.232", "H 2.100 2.197 -0.088", "H 1.343 1.304 -1.971", "H -0.486 -2.071 3.213", "H -1.551 -1.541 2.215", "H 0.789 -0.145 -1.956"], "held point 2": ["O -0.353 1.064 -0.657", "Ge -0.767 1.572 -2.565", "O 1.184 0.871 -2.996", "O -1.540 -0.055 -2.895", "Si 1.217 -1.724 -0.059", "O 3.365 -0.449 -0.686", "O 2.140 -0.952 -1.276", "Cl 0.959 3.037 1.182", "O -2.068 -0.002 1.008", "O -1.188 1.623 2.966", "O -1.401 -2.603 1.868", "H 4.042 -0.974 -1.153", "H 1.844 1.581 -3.082", "H -1.168 -0.808 -2.406", "H 1.931 -2.953 0.348", "H 1.052 -0.807 1.081", "H -0.023 -2.014 -0.801", "H -1.815 2.288 3.290", "H -3.007 0.140 0.814", "H 1.558 0.208 -2.349", "H -1.855 0.595 1.778", "H -0.509 2.137 2.462", "H 0.105 1.752 -0.081", "H -0.967 -2.471 2.723", "H -1.655 -1.699 1.579", "H -1.081 0.644 -0.093"], "intermediate 3": ["O -1.102 -3.546 -0.502", "Ge 0.205 -2.755 0.538", "O 0.641 -1.374 -0.948", "O -1.208 -1.543 1.300", "Si 3.019 1.943 -0.485", "O 2.412 0.361 1.436", "O 2.387 0.440 -0.013", "Cl -1.491 0.133 -2.525", "O -0.173 0.818 1.842", "O -1.005 2.245 -0.250", "O -3.254 -0.972 -0.219", "H 1.446 0.529 1.659", "H 1.277 -0.671 -0.650", "H -2.018 -1.361 0.714", "H 2.951 1.861 -1.959", "H 4.408 2.063 0.007", "H 2.174 3.028 0.057", "H -2.797 -0.635 -1.029", "H -0.422 1.275 2.660", "H -0.822 -4.433 -0.778", "H -0.478 1.400 1.086", "H -0.848 -0.646 1.581", "H -0.356 2.897 -0.558", "H -1.130 1.628 -1.010", "H -3.721 -1.772 -0.509", "H -0.096 -0.913 -1.445"], "saddle 2": ["O 0.244 1.673 -2.928", "Ge 0.267 1.532 -1.100", "O 1.257 -0.187 -1.045", "O -1.522 0.618 -1.035", "Si 1.014 0.926 3.520", "O 0.087 1.649 1.151", "O -0.414 1.259 2.715", "Cl -1.818 -0.745 -3.719", "O -1.815 -0.606 1.284", "O 0.518 -1.933 0.723", "O 1.121 -1.646 -3.203", "H -0.115 2.605 1.212", "H 1.250 -0.724 -1.909", "H -1.731 0.051 -1.835", "H 1.875 2.131 3.583", "H 0.578 0.525 4.881", "H 1.754 -0.182 2.871", "H 1.681 -1.319 -3.925", "H -1.463 0.040 1.943", "H -0.294 0.975 -3.363", "H -2.661 -0.933 1.628", "H -1.713 0.106 -0.188", "H -0.363 -1.593 1.011", "H 1.068 -1.930 1.522", "H 0.195 -1.449 -3.487", "H 1.002 -0.841 -0.305"], "the products' complex": ["O -0.885 -0.644 2.146", "Ge 0.785 -0.943 1.676", "O 1.469 -2.222 2.690", "O 1.923 0.387 1.884", "Si 1.993 -1.659 -1.160", "O -2.018 0.944 -1.306", "O 0.780 -1.470 -0.037", "Cl 1.056 3.080 0.611", "O 0.168 1.963 -2.168", "O -1.693 1.769 1.132", "O -1.737 -1.589 -1.163", "H -1.227 0.225 1.813", "H 0.940 -3.036 2.680", "H 1.636 1.232 1.451", "H 2.241 -0.372 -1.854", "H 3.238 -2.111 -0.494", "H 1.528 -2.671 -2.134", "H -2.003 1.280 -0.347", "H -0.876 -1.659 -0.688", "H 0.550 2.325 -1.329", "H -1.145 1.304 -1.720", "H 0.817 1.314 -2.483", "H -0.859 2.301 1.054", "H -2.342 2.335 1.581", "H -2.392 -2.000 -0.577", "H -1.945 -0.085 -1.260"], "intermediate 4": ["O 2.499 1.626 -1.612", "Ge 1.546 1.908 -0.032", "O 1.799 -0.049 0.450", "O -0.172 1.487 -1.025", "Si -2.498 1.153 1.925", "O 0.272 -0.091 -3.122", "O 1.501 0.364 -3.720", "Cl 1.165 -2.428 -1.409", "O 0.492 -0.901 2.543", "O -2.005 0.404 0.523", "O -1.134 -2.109 0.691", "H 3.105 2.361 -1.799", "H 1.627 -0.760 -0.230", "H -0.897 1.087 -0.452", "H -1.372 1.902 2.533", "H -3.002 0.141 2.883", "H -3.574 2.104 1.562", "H 0.540 -0.931 -2.649", "H 1.930 0.873 -2.967", "H -0.066 0.899 -1.832", "H 1.332 -0.350 1.299", "H 1.014 -1.479 3.121", "H -1.726 -0.554 0.569", "H -0.129 -1.495 2.063", "H -1.763 -2.846 0.709", "H -0.483 -2.315 -0.024"]}, "run_times": ["search by a learned potential (OrbMol-v2) plus a model of solvation, 3 runs (26 atoms): 399 to 907 s each on 32 vCPUs (AMD EPYC).", "convergence of saddles, with the descents to their ends, by B3LYP-D4 in C-PCM water, in PySCF, 8 runs (26 atoms): 374 to 3,344 s each on 8 vCPUs (AMD EPYC, Intel Xeon).", "relaxation of the lowest candidates by B3LYP-D4 in C-PCM water, in PySCF, 7 runs (26 atoms): 268 to 828 s each on 8 vCPUs (AMD EPYC, Intel Xeon).", "vibrations by B3LYP-D4 in C-PCM water, in PySCF, 10 runs (26 atoms): 842 to 1,467 s each on 16 vCPUs (AMD EPYC, Intel Xeon).", "def2-TZVPD single points in PySCF, in four functionals in SMD water, and in ωB97M-V also in C-PCM and a vacuum, 18 runs (3 to 26 atoms): 18 to 1,808 s each on 4 vCPUs (AMD EPYC, Intel Xeon).", "search by a learned potential (OrbMol-v2) plus a model of solvation, 5 runs (11 to 15 atoms): 72 to 351 s each on 16 vCPUs (AMD EPYC, Intel Xeon).", "relaxation of the lowest candidates by B3LYP-D4 in C-PCM water, in PySCF, 6 runs (3 to 15 atoms): 17 to 307 s each on 4 vCPUs (AMD EPYC, Intel Xeon).", "vibrations by B3LYP-D4 in C-PCM water, in PySCF, 6 runs (3 to 15 atoms): 7 to 371 s each on 4 vCPUs (AMD EPYC, Intel Xeon).", "search by a learned potential (OrbMol-v2) plus a model of solvation, 2 runs (3 to 4 atoms): 10 to 60 s each on 4 vCPUs (AMD EPYC)."]}